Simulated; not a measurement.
{"formula": "CaLaCuSe3", "space_group": "Pnma", "property": "Bader charges", "method": {"name": "r²SCAN+rVV10, with Bader's analysis of the density", "program": "our DFT code", "known_error": "In our tests on over 100 crystals, our DFT code's and VASP's mean charges of an element differed by 0.01 e in the median, and by about 0.3 e at most, in perchlorates, where our DFT code's match a calculation with all the electrons."}, "notes": ["Sites are numbered by element in the order of the structure's list, and are given only where an element's atoms differ by 0.05 e or more.", "A Bader charge is not an oxidation state: in a salt it's usually smaller, and in an alloy it also counts how the atoms share the space.", "Our own script averages the atoms' charges, and gives any maximum of the density on a bond between two like atoms of a non-metal or metalloid to those atoms.", "The remaining notes are on the crystal's structure and ground state.", "r²SCAN+rVV10 puts Cu's and Ag's filled d levels too high, so such a compound's gap is typically 0.6 to 1.1 eV too narrow, and can close."], "caution": "The crystal's structure or ground state is in some doubt; see the notes after the results.", "structure": {"cell": {"a": 11.527, "b": 4.146, "c": 11.892}, "sites": [["Ca", "4c", 0.1833, 0.25, -0.0045], ["La", "4c", 0.516, 0.25, 0.1855], ["Cu", "4c", 0.2571, 0.25, 0.7145], ["Se", "4c", 0.1185, 0.25, 0.5585], ["Se", "4c", 0.283, 0.25, 0.3146], ["Se", "4c", 0.4476, 0.25, 0.6303]], "relaxed_in": "r²SCAN+rVV10", "starting_structure": "a calculated one from the Open Quantum Materials Database"}, "values": {"mean_charges_e": {"Ca": 1.52, "La": 1.81, "Cu": 0.29, "Se": -1.21}, "charges_of_unlike_sites_e": {"Se1": -1.23, "Se2": -1.15, "Se3": -1.24}, "mean_basin_volumes_Å3": {"Ca": 14.2, "La": 21.4, "Cu": 14.6, "Se": 30.6}}, "ground_state": {"method": "r²SCAN+rVV10", "program": "our DFT code", "energy_above_hull_meV_per_atom": 29, "magnetic_order": "none"}, "notes_on_the_results": {"notes": ["The remaining notes are on the crystal's structure and ground state.", "The crystal's relaxation moved far from the starting structure."]}, "run_times": {"this_property": ["Our DFT code, r²SCAN+rVV10 single point with Bader charges (24 atoms, 84 k-points): 38 s on 16 vCPUs (Intel Xeon)."]}}